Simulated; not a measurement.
{"formula": "SrSnSeS", "space_group": "Pmm2", "property": "electric field gradients and quadrupole couplings", "method": {"name": "r²SCAN+rVV10", "program": "dft", "known_error": "In our tests on 74 crystals, 83 quadrupole couplings of various elements lay typically 10% from the measured ones, and within 25% four times in five, though small ones can be far off."}, "notes": ["The gradients are for atoms at rest. Vzz is the tensor's principal value of largest size. A coupling is the size of eQVzz/h, for the isotope's tabulated quadrupole moment Q (Stone, IAEA, INDC(NDS)-0833, 2021).", "Spin–orbit coupling is left out, which can move the gradients at and beside Sn. In our tests it moved some heavy elements' by next to nothing, and Bi's in Bi₂Se₃ by over half.", "The remaining notes are on the crystal's structure and ground state.", "With spin–orbit coupling a gap in r²SCAN+rVV10 is usually too narrow, so it needn't be nearer the real one than the gap without."], "caution": "The crystal's structure or ground state is in some doubt; see the notes after the results.", "values": {"sites": {"Sr": {"Vzz_1e21_V_per_m2": -1.23, "asymmetry": 0.2, "isotope": "87Sr", "quadrupole_coupling_size_MHz": 9.1, "highest_NQR_line_MHz": 1.51}, "Sn": {"Vzz_1e21_V_per_m2": -1.79, "asymmetry": 0.0}, "Se": {"Vzz_1e21_V_per_m2": 17.5, "asymmetry": 0.22}, "S": {"Vzz_1e21_V_per_m2": -8.32, "asymmetry": 0.6, "Vzz_axis": "along b (towards a neighbouring Sr)", "isotope": "33S", "quadrupole_coupling_size_MHz": 14.0, "highest_NQR_line_MHz": 7.38}}}, "structure": {"cell": {"a": 4.229, "b": 5.996, "c": 4.424}, "sites": [["Sr", "1a", 0, 0, 0], ["Sn", "1d", 0.5, 0.5, 0.464], ["Se", "1c", 0.5, 0, 0.4959], ["S", "1b", 0, 0.5, 0.0785]], "relaxed_in": "r²SCAN+rVV10", "starting_structure": "a calculated one from the Alexandria database"}, "ground_state": {"method": "r²SCAN+rVV10", "program": "dft", "energy_above_hull_meV_per_atom": 61, "magnetic_order": "none"}, "notes_on_the_results": {"notes": ["By Löwdin's projections, S's p orbital along the axis of Vzz holds 1.72 electrons, and the two across it 1.49 each on average. These counts move charge from anions to cations, so they compare only between sites with like neighbours, and to about 0.03 electron. In our tests such counts followed large changes of a gradient, but not always those of about 10%.", "The remaining notes are on the crystal's structure and ground state.", "In r²SCAN+rVV10, a gap as narrow as this crystal's is often half the real one, or less."]}, "run_times": {"this_property": ["r²SCAN+rVV10 single point with electric field gradients (4 atoms, 350 k-points): 13 s on 4 vCPUs (AMD EPYC).", "r²SCAN+rVV10 single point (4 atoms, 350 k-points): 15 s on 4 vCPUs (AMD EPYC).", "Together these used 1.9 vCPU-minutes."]}}